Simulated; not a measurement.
{"series": "Guests put into the same voids of amorphous Ru₈₀P₂₀, in which only the guest changes", "guest": "Sn", "host": "amorphous Ru₈₀P₂₀", "what": "One extra Sn atom, put in turn into each cell's roomiest void and the roomiest that lies 4.5 Å or more from that, and the lowest way that was found out of the place in which it comes to rest. That can be the site of a host atom, which it has pushed away. These are single hops, often uphill or with neighbours moving too, and not a path across the film.", "method": "Plane-wave PAW DFT in our DFT code, in neutral cells at the host's own lattice, with a Gaussian smearing of 0.1 eV and no vibrational terms. r²SCAN relaxed the atoms to about 0.025 eV/Å, and ran climbing-image elastic bands to 0.06, at the one k-point (¼, ¼, ¼) and without the program's default test that a top has only one unstable direction. Its energies are single points with a search for lower electronic states, on a shifted 2×2×2 mesh, with a smooth cutoff centred on 510 eV, and are extrapolated to no smearing. PBEsol and RPBE have the same structures, scaled to the host's volume in that functional, with no relaxation or search of their own, so a very low barrier can come out negative. They start from r²SCAN's state, or for a foreign guest from V to Ni afresh, with a moment on it.", "search": "The learned potential PET-MAD-S 1.6 let the guest fall, up to six times, to any lower state that it found within 2 Å or behind a barrier under 0.3 eV. It then pulled it in up to 16 directions until it rested in a well 2 Å or more away, and relaxed up to six of those paths. r²SCAN ran up to four of the lowest. From r²SCAN's start, another learned potential then made bands to up to 32 points around the guest, and r²SCAN ran up to three of the lowest. Where r²SCAN met a lower start, both searches proposed again from there, for up to six rounds in all. r²SCAN's lowest band from the last start that moves the guest 1.8 Å or more is given, with any that ends in a well preferred. In 1 of the voids a like guest's result pointed to a much lower path or site, so its path, or its whole structure with this guest in its place, was tried too, with more rounds from any lower start. ", "definitions": "The solution energy is the cell's with the guest, less the host's and that of an atom of the guest's element. Where the host relaxed to a lower state once the guest was taken out, that state is the reference (host_settled_by_eV). The barrier is the path's top over its start, and the top over the element is the sum of those two. Any settling of the glass along the path counts in its top and end. Where the guest's resting place includes the chief moves of a still lower state, which the same cell reached once a guest was taken out in another run, that one is the reference (host_settled_in_another_run_by_eV). An element's reference is its crystal, relaxed in each functional: white (β) Sn. A rate is (kT/h) exp(−barrier/kT), with that prefactor assumed, for a guest that is already at the start. It ignores the hop back, and so is no rate of diffusion. Neighbours lie within 0.45 Å of the sum of the two covalent radii. Charges and volumes are Bader's, and are null where the program warned of unstable basins at or beside the guest, and for Be, whose charges proved erratic. Moments are Hirshfeld's, and in a host that is otherwise no magnet a small one on the cell alone may be an artefact. atoms_near lists those within 3.6 Å of the guest, by their x, y and z from it in Å. band is at the one k-point, and gives each image's distance of the guest from its start in Å, and its energy in eV. Of the other bands, an unfinished one was usually stopped as too high, so its top is no saddle, and one to no well ends under 0.05 eV below its top. band's_warnings are the program's own codes. estimated_change_at_a_relaxed_volume_eV comes from the pressures and the bulk modulus, and isn't included in any value.", "lab_check": "This missed its check. In 16 scored cases in Pd–Cu–Si and Fe–Ni–B glasses, the main method's mean barrier was on average 58% from the measured activation energy of diffusion (as tabulated by Faupel et al., Rev. Mod. Phys., 2003), and too low in all, where our mark was 25%. So these single hops' barriers and rates shouldn't be taken for those of long-range diffusion. Changes between guests in one glass were off by a mean of 0.84 eV, or 95% of their measured size, and 29 of the 45 over 0.3 eV had the right sign. No solution energy was checked.", "known_errors": "Sites differ, so in nitrides and carbides a case's mean solution energy has a standard error of about 0.24 eV (34% of its typical size), and its mean barrier one of 0.23 eV (18%). In other hosts those are 0.16 eV (26%) and 0.18 eV (16%). A missed path leaves a barrier too high, and a missed site leaves a solution energy too high and usually its barrier too low. A settling of the glass that no run exposed counts as binding, and leaves a solution energy too low. The later rounds of the search lowered the first round's top by over 0.1 eV in 161 of 791 voids. In 5% of hops the motion across the top is chiefly the host's, so the barrier of the guest's own step may differ. In 15 cases, a search twice as hard from another seed moved 90 solution energies by a mean of 0.24 eV (31% of their mean size): 22 down and 14 up by over 0.1 eV, and at worst by 2.0. It moved 88 barriers by a mean of 0.29 eV (22% of their mean size): 22 down and 24 up by over 0.1 eV, and at worst by 2.5. It moved those 15 cases' mean barriers by a mean of 0.16 eV (12% of their mean size). Going from the one k-point to the mesh moved 1309 barriers of voids and vacancies by a mean of 0.05 eV (5% of their mean size), and a 3×3×3 mesh then moved 16 voids' barriers by a mean of 0.02 eV (1% of their mean size). VASP's r²SCAN, on the same structures, differed from 23 barriers by a mean of 0.005 eV (0.5% of their mean size). The test of a top's order left 13 voids' barriers unchanged, 12 of them in metallic glasses. Three more, in trial cells of nitrides, gave no comparison, as the repeat found a lower start. No larger cell was tried.", "the_host": {"cells": "3 periodic cells with no surface, chosen from four or five for a low energy and no strong Bragg peak, though so small a cell can be partly ordered or demixed. Learned potentials quenched them from the melt (NEP89, under 1 GPa, at about 2 and 40 K/ps). The learned PET-MAD-S 1.6 annealed each briefly and kept whichever of 500 or more local disturbances, swaps of unlike atoms among them, lowered it, and r²SCAN relaxed it to about zero stress. Such a glass can still settle further, and a deposited film can be more porous, less pure or crystalline.", "atoms_in_a_cell": {"P": 20, "Ru": 80}, "in_r²SCAN_without_spin": {"density_g_cm3": 10.66, "one_cell's_rough_bulk_modulus_GPa": 290, "states_at_the_Fermi_level_per_eV_and_atom": 0.82, "mean_Bader_charges_e": {"P": -0.18, "Ru": 0.04}}}, "over_the_voids": {"solution_energy_eV": {"count": 6, "mean": {"r²SCAN": 0.83, "PBEsol": 0.8, "RPBE": 0.84}, "r²SCAN's_range": [-0.41, 1.7], "r²SCAN's_standard_error": 0.3, "methods'_agreement_beyond_0.05_eV": {"on_each_member's_sign": {"agree": 6, "disagree": 0}, "on_each_pair's_order": {"agree": 13, "disagree": 0, "too_close_to_tell": 2}}}, "barrier_eV": {"count": 6, "mean": {"r²SCAN": 1.74, "PBEsol": 1.75}, "r²SCAN's_range": [1.02, 2.61], "r²SCAN's_standard_error": 0.23, "methods'_agreement_beyond_0.05_eV": {"on_each_member's_sign": {"agree": 6, "disagree": 0}, "on_each_pair's_order": {"agree": 14, "disagree": 1}}}, "top_over_the_element_eV": {"count": 6, "mean": {"r²SCAN": 2.57, "PBEsol": 2.55, "RPBE": 2.42}, "r²SCAN's_range": [3.58], "r²SCAN's_standard_error": 0.27, "methods'_agreement_beyond_0.05_eV": {"on_each_member's_sign": {"agree": 6, "disagree": 0}, "on_each_pair's_order": {"agree": 13, "disagree": 0, "too_close_to_tell": 2}}}}, "voids": [{"cell": 1, "took_the_site_of_a_host_atom": "Ru", "solution_energy_eV": {"r²SCAN": 0.7, "PBEsol": 0.65, "RPBE": 0.71}, "barrier_eV": {"r²SCAN": 1.7, "PBEsol": 1.85, "RPBE": 1.53}, "top_over_the_element_eV": {"r²SCAN": 2.4, "PBEsol": 2.5, "RPBE": 2.24}, "end_over_start_eV": {"r²SCAN": 1.35, "PBEsol": 1.62, "RPBE": 1.24}, "log10_of_the_hop's_rate_per_s": {"100 °C": {"r²SCAN": -10.1, "PBEsol": -12.1, "RPBE": -7.7, "spread": 4.4}, "400 °C": {"r²SCAN": 0.4, "PBEsol": -0.7, "RPBE": 1.7, "spread": 2.4}}, "in_r²SCAN": {"start's_distance_from_the_void_Å": 2.1, "at_the_start": {"neighbours": {"P": {"count": 2, "shortest_Å": 2.72, "mean_Å": 2.73}, "Ru": {"count": 8, "shortest_Å": 2.57, "mean_Å": 2.69}}, "charge_e": 0.74, "volume_Å³": 14.5, "moment_μB": 0.0, "atoms_near": "Ru 2.12 -0.63 1.31; Ru -2.39 0.56 0.89; Ru -1.03 2.33 -0.72; Ru -1.78 -1.66 -1.10; Ru 2.16 -0.53 -1.55; P -0.72 1.81 1.90; P 0.52 -2.14 -1.61; Ru 1.27 2.36 0.63; Ru -0.40 0.08 -2.73; Ru -0.05 -2.28 1.61; Ru -2.82 0.64 -1.70; P 3.19 1.06 0.38; Ru -1.01 -0.36 3.24; Ru 1.16 1.07 3.16; Ru 2.06 -2.88 -0.11"}, "host_atoms_displaced_over_1_Å_at_the_start": {"P": 1, "Ru": 4}, "rise_in_the_cell's_pressure_on_insertion_GPa": 4.4, "estimated_change_at_a_relaxed_volume_eV": {"solution_energy": -0.29, "barrier": -0.23}, "at_the_top": {"neighbours": {"P": {"count": 1, "shortest_Å": 2.71, "mean_Å": 2.71}, "Ru": {"count": 7, "shortest_Å": 2.55, "mean_Å": 2.76}}, "charge_e": 0.8, "volume_Å³": 15.8, "moment_μB": 0.0}, "moving_most_across_the_top": "the guest", "at_the_end": {"neighbours": {"P": {"count": 1, "shortest_Å": 2.78, "mean_Å": 2.78}, "Ru": {"count": 10, "shortest_Å": 2.63, "mean_Å": 2.87}}, "charge_e": 0.71, "volume_Å³": 16.0, "moment_μB": 0.0}, "jump_Å": 2.0, "neighbours_left_behind": 5, "other_atoms_that_moved_over_1_Å": ["Ru 1.9", "P 1.9"], "band": [[0.0, 0.0], [0.1, 0.18], [0.2, 1.06], [0.2, 1.16], [0.4, 1.28], [0.8, 1.59], [1.1, 1.77], [1.4, 1.82], [1.7, 1.79], [1.9, 1.68], [2.0, 1.55]], "other_bands'_tops_eV": ["3.08 (unfinished)", "4.12 (unfinished)", "4.45 (unfinished)"], "moved_with_spin": false, "rise_in_the_cell's_pressure_from_start_to_top_GPa": 1.5}}, {"cell": 1, "took_the_site_of_a_host_atom": "Ru", "solution_energy_eV": {"r²SCAN": 0.65, "PBEsol": 0.79, "RPBE": 0.73}, "barrier_eV": {"r²SCAN": 1.81, "PBEsol": 1.74, "RPBE": 1.63}, "top_over_the_element_eV": {"r²SCAN": 2.46, "PBEsol": 2.53, "RPBE": 2.35}, "end_over_start_eV": {"r²SCAN": 1.51, "PBEsol": 1.52, "RPBE": 1.38}, "log10_of_the_hop's_rate_per_s": {"100 °C": {"r²SCAN": -11.5, "PBEsol": -10.6, "RPBE": -9.1, "spread": 2.4}, "400 °C": {"r²SCAN": -0.4, "PBEsol": 0.1, "RPBE": 1.0, "spread": 1.4}}, "in_r²SCAN": {"start's_distance_from_the_void_Å": 3.2, "at_the_start": {"neighbours": {"Ru": {"count": 11, "shortest_Å": 2.63, "mean_Å": 2.82}}, "charge_e": 0.66, "volume_Å³": 15.1, "moment_μB": 0.0, "atoms_near": "Ru 1.28 -0.68 2.19; Ru -1.45 -2.23 -0.06; Ru -1.05 0.28 -2.45; Ru -1.23 2.28 0.75; Ru 1.67 1.84 1.06; Ru 0.83 -1.84 -1.85; Ru 2.71 -0.41 -0.28; Ru 0.41 2.56 -1.38; Ru -2.95 0.11 -0.08; Ru 1.66 0.53 -2.55; P -2.35 -0.11 2.07; Ru 1.20 -2.84 0.54; Ru 0.17 1.65 3.16"}, "host_atoms_displaced_over_1_Å_at_the_start": {"Ru": 2}, "rise_in_the_cell's_pressure_on_insertion_GPa": 4.92, "estimated_change_at_a_relaxed_volume_eV": {"solution_energy": -0.36, "barrier": -0.16}, "at_the_top": {"neighbours": {"Ru": {"count": 11, "shortest_Å": 2.53, "mean_Å": 2.83}}, "charge_e": 0.6, "volume_Å³": 15.9, "moment_μB": 0.0}, "moving_most_across_the_top": "the guest", "at_the_end": {"neighbours": {"Ru": {"count": 10, "shortest_Å": 2.53, "mean_Å": 2.78}}, "charge_e": 0.6, "volume_Å³": 15.6, "moment_μB": 0.0}, "jump_Å": 2.54, "neighbours_left_behind": 5, "other_atoms_that_moved_over_1_Å": ["Ru 2.0", "P 2.0", "Ru 1.1", "P 1.1"], "band": [[0.0, 0.0], [0.3, 0.53], [0.5, 0.94], [0.7, 0.84], [0.9, 0.92], [0.8, 0.57], [0.6, 0.21], [1.0, 1.58], [1.3, 1.67], [2.4, 1.48], [2.5, 1.19]], "other_bands'_tops_eV": ["2.08"], "proposed_paths_that_gave_no_band": 1, "moved_with_spin": false, "rise_in_the_cell's_pressure_from_start_to_top_GPa": 0.99}}, {"cell": 2, "took_the_site_of_a_host_atom": "P", "doubts": ["Some of these results are doubtful; see the notes after them."], "solution_energy_eV": {"r²SCAN": 1.37, "PBEsol": 1.3, "RPBE": 1.33}, "barrier_eV": {"r²SCAN": 1.02, "PBEsol": 0.91, "RPBE": 0.92}, "top_over_the_element_eV": {"r²SCAN": 2.39, "PBEsol": 2.21, "RPBE": 2.25}, "end_over_start_eV": {"r²SCAN": 0.22, "PBEsol": 0.24, "RPBE": 0.18}, "log10_of_the_hop's_rate_per_s": {"100 °C": {"r²SCAN": -0.9, "PBEsol": 0.6, "RPBE": 0.5, "spread": 1.5}, "400 °C": {"r²SCAN": 5.5, "PBEsol": 6.4, "RPBE": 6.3, "spread": 0.9}}, "in_r²SCAN": {"start's_distance_from_the_void_Å": 1.2, "at_the_start": {"neighbours": {"Ru": {"count": 9, "shortest_Å": 2.51, "mean_Å": 2.79}}, "charge_e": 0.71, "volume_Å³": 15.0, "moment_μB": 0.0}, "host_atoms_displaced_over_1_Å_at_the_start": {"P": 2, "Ru": 1}, "rise_in_the_cell's_pressure_on_insertion_GPa": 4.24, "estimated_change_at_a_relaxed_volume_eV": {"solution_energy": -0.26, "barrier": 0.03}, "at_the_top": {"neighbours": {"P": {"count": 3, "shortest_Å": 2.64, "mean_Å": 2.78}, "Ru": {"count": 10, "shortest_Å": 2.52, "mean_Å": 2.82}}, "charge_e": 0.8, "volume_Å³": 13.9, "moment_μB": 0.0}, "moving_most_across_the_top": "P, 3.7 Å from the guest", "at_the_end": {"neighbours": {"Ru": {"count": 9, "shortest_Å": 2.6, "mean_Å": 2.82}}, "charge_e": 0.75, "volume_Å³": 15.4, "moment_μB": 0.0}, "jump_Å": 2.52, "neighbours_left_behind": 6, "other_atoms_that_moved_over_1_Å": ["P 2.6", "Ru 2.1", "P 1.7", "Ru 1.4", "P 1.1"], "band": [[0.0, 0.0], [0.7, 0.62], [1.0, 1.04], [1.1, 0.73], [1.4, 0.75], [1.6, 0.84], [1.8, 0.34], [1.6, 0.81], [1.5, 0.93], [2.1, 0.69], [2.5, 0.06]], "other_bands'_tops_eV": ["1.33", "1.43", "1.57 (unfinished)", "2.06 (unfinished)", "2.70 (unfinished)"], "moved_with_spin": false, "rise_in_the_cell's_pressure_from_start_to_top_GPa": -0.27}, "notes_on_the_results": {"doubts": ["The motion across the top is chiefly that of other atoms, so the barrier of the hopping atom's own step may differ."]}}, {"cell": 2, "took_the_site_of_a_host_atom": "Ru", "solution_energy_eV": {"r²SCAN": 1.7, "PBEsol": 1.54, "RPBE": 1.54}, "barrier_eV": {"r²SCAN": 1.27, "PBEsol": 1.34, "RPBE": 1.23}, "top_over_the_element_eV": {"r²SCAN": 2.96, "PBEsol": 2.88, "RPBE": 2.77}, "end_over_start_eV": {"r²SCAN": 0.48, "PBEsol": 0.47, "RPBE": 0.48}, "log10_of_the_hop's_rate_per_s": {"100 °C": {"r²SCAN": -4.2, "PBEsol": -5.2, "RPBE": -3.7, "spread": 1.5}, "400 °C": {"r²SCAN": 3.7, "PBEsol": 3.1, "RPBE": 4.0, "spread": 0.9}}, "in_r²SCAN": {"start's_distance_from_the_void_Å": 1.9, "at_the_start": {"neighbours": {"P": {"count": 1, "shortest_Å": 2.91, "mean_Å": 2.91}, "Ru": {"count": 11, "shortest_Å": 2.57, "mean_Å": 2.84}}, "charge_e": 0.68, "volume_Å³": 15.5, "moment_μB": 0.0, "atoms_near": "Ru 1.03 2.23 -0.79; Ru -1.11 -2.36 0.56; Ru 2.33 -1.37 0.41; Ru -1.86 -0.35 2.04; Ru 0.75 -1.23 2.43; Ru 0.38 1.91 2.06; Ru 2.19 0.14 -1.81; Ru -1.61 1.48 -1.87; P -2.48 -0.60 -1.38; Ru -0.29 -0.67 -2.86; Ru 0.83 -2.47 -1.40; Ru 2.84 1.15 0.82; P -0.87 3.39 -0.30"}, "host_atoms_displaced_over_1_Å_at_the_start": {"P": 1, "Ru": 2}, "rise_in_the_cell's_pressure_on_insertion_GPa": 4.15, "estimated_change_at_a_relaxed_volume_eV": {"solution_energy": -0.25, "barrier": -0.08}, "at_the_top": {"neighbours": {"Ru": {"count": 11, "shortest_Å": 2.59, "mean_Å": 2.83}}, "charge_e": 0.57, "volume_Å³": 15.9, "moment_μB": 0.0, "atoms_near": "Ru 1.80 -1.05 1.55; Ru 0.90 1.49 -1.97; Ru -0.55 2.65 0.16; Ru -0.65 -2.30 -1.28; Ru -2.26 -1.34 0.69; Ru -1.51 0.15 -2.29; Ru -0.59 -0.27 2.69; Ru 1.52 1.87 1.55; Ru 3.07 0.46 -0.18; Ru 2.09 -2.06 -1.08; Ru -0.33 -2.91 1.31; Ru 0.89 -0.84 -3.17; P -3.52 0.31 -0.38"}, "moving_most_across_the_top": "Ru, 2.7 Å from the guest", "at_the_end": {"neighbours": {"Ru": {"count": 12, "shortest_Å": 2.55, "mean_Å": 2.82}}, "charge_e": 0.59, "volume_Å³": 14.9, "moment_μB": 0.0}, "jump_Å": 1.84, "neighbours_left_behind": 4, "other_atoms_that_moved_over_1_Å": ["Ru 2.1", "Ru 1.4", "Ru 1.1", "P 1.1"], "band": [[0.0, 0.0], [0.2, 0.23], [0.4, 0.36], [0.6, 0.56], [0.8, 0.82], [1.1, 0.76], [1.4, 1.02], [1.6, 1.2], [1.7, 1.08], [1.9, 0.6], [1.8, 0.47]], "other_bands'_tops_eV": ["1.63 (unfinished)", "2.15 (unfinished)", "3.55 (unfinished)"], "moved_with_spin": false, "rise_in_the_cell's_pressure_from_start_to_top_GPa": 0.62}}, {"cell": 3, "took_the_site_of_a_host_atom": "Ru", "solution_energy_eV": {"r²SCAN": 0.98, "PBEsol": 0.84, "RPBE": 0.93}, "barrier_eV": {"r²SCAN": 2.61, "PBEsol": 2.73, "RPBE": 2.42}, "top_over_the_element_eV": {"r²SCAN": 3.58, "PBEsol": 3.57, "RPBE": 3.35}, "end_over_start_eV": {"r²SCAN": 0.63, "PBEsol": 0.84, "RPBE": 0.66}, "log10_of_the_hop's_rate_per_s": {"100 °C": {"r²SCAN": -22.3, "PBEsol": -24.0, "RPBE": -19.7, "spread": 4.3}, "400 °C": {"r²SCAN": -6.4, "PBEsol": -7.3, "RPBE": -4.9, "spread": 2.4}}, "in_r²SCAN": {"start's_distance_from_the_void_Å": 1.9, "at_the_start": {"neighbours": {"P": {"count": 1, "shortest_Å": 2.74, "mean_Å": 2.74}, "Ru": {"count": 9, "shortest_Å": 2.66, "mean_Å": 2.79}}, "charge_e": 0.73, "volume_Å³": 15.7, "moment_μB": 0.0, "atoms_near": "Ru 2.23 1.43 0.23; Ru 0.54 0.94 2.43; Ru -1.62 -1.85 -1.21; P -2.54 -0.82 0.64; Ru 2.28 -0.85 -1.33; Ru 0.99 1.50 -2.13; Ru 0.58 -2.74 0.20; Ru 2.20 -1.19 1.43; Ru -2.06 1.18 1.66; Ru -2.60 0.88 -0.98; P -1.21 0.76 -2.74; Ru 0.09 -1.09 -3.24; P 1.19 -2.73 -1.95"}, "host_atoms_displaced_over_1_Å_at_the_start": {"P": 2, "Ru": 4}, "rise_in_the_cell's_pressure_on_insertion_GPa": 4.19, "estimated_change_at_a_relaxed_volume_eV": {"solution_energy": -0.26, "barrier": -0.25}, "at_the_top": {"neighbours": {"Ru": {"count": 11, "shortest_Å": 2.58, "mean_Å": 2.89}}, "charge_e": 0.67, "volume_Å³": 16.2, "moment_μB": 0.0}, "moving_most_across_the_top": "the guest", "at_the_end": {"neighbours": {"Ru": {"count": 11, "shortest_Å": 2.58, "mean_Å": 2.83}}, "charge_e": 0.62, "volume_Å³": 15.7, "moment_μB": 0.0}, "jump_Å": 3.32, "neighbours_left_behind": 7, "other_atoms_that_moved_over_1_Å": ["P 3.6", "Ru 2.7", "Ru 2.6", "P 1.6", "Ru 1.1", "P 1.0", "P 1.0", "Ru 1.0"], "band": [[0.0, 0.0], [0.2, 0.55], [0.5, 0.63], [0.7, 0.77], [1.5, 1.48], [1.9, 2.32], [2.2, 2.41], [2.5, 2.69], [3.1, 2.53], [3.1, 0.97], [3.3, 0.68]], "other_bands'_tops_eV": ["2.78", "2.83", "2.72 (to no well)", "3.21 (unfinished)", "4.00 (unfinished)"], "moved_with_spin": false, "rise_in_the_cell's_pressure_from_start_to_top_GPa": 1.71}}, {"cell": 3, "took_the_site_of_a_host_atom": "P", "solution_energy_eV": {"r²SCAN": -0.41, "PBEsol": -0.31, "RPBE": -0.22}, "end_over_start_eV": {"PBEsol": 1.56, "RPBE": 1.48}, "log10_of_the_hop's_rate_per_s": {"100 °C": {"r²SCAN": -14.8, "PBEsol": -13.3, "RPBE": -11.5, "spread": 3.3}, "400 °C": {"r²SCAN": -2.2, "PBEsol": -1.4, "RPBE": -0.4, "spread": 1.8}}, "host_settled_in_another_run_by_eV": {"r²SCAN": 0.19}, "in_r²SCAN": {"start's_distance_from_the_void_Å": 2.7, "at_the_start": {"neighbours": {"Ru": {"count": 10, "shortest_Å": 2.63, "mean_Å": 2.79}}, "charge_e": 0.58, "volume_Å³": 15.7, "moment_μB": 0.0}, "host_atoms_displaced_over_1_Å_at_the_start": {"P": 7, "Ru": 12}, "rise_in_the_cell's_pressure_on_insertion_GPa": 3.47, "estimated_change_at_a_relaxed_volume_eV": {"solution_energy": -0.14, "barrier": -0.05}, "at_the_top": {"neighbours": {"P": {"count": 1, "shortest_Å": 2.89, "mean_Å": 2.89}, "Ru": {"count": 8, "shortest_Å": 2.51, "mean_Å": 2.78}}, "charge_e": 0.76, "volume_Å³": 15.4, "moment_μB": 0.0}, "moving_most_across_the_top": "the guest", "at_the_end": {"neighbours": {"P": {"count": 1, "shortest_Å": 2.88, "mean_Å": 2.88}, "Ru": {"count": 9, "shortest_Å": 2.49, "mean_Å": 2.7}}, "charge_e": 0.68, "volume_Å³": 14.7, "moment_μB": 0.0}, "jump_Å": 2.57, "neighbours_left_behind": 6, "other_atoms_that_moved_over_1_Å": ["P 1.6", "P 1.5", "Ru 1.3", "Ru 1.3", "Ru 1.1", "Ru 1.1", "P 1.1", "Ru 1.0"], "band": [[0.0, 0.0], [0.2, 0.29], [0.2, 0.74], [0.2, 0.43], [0.2, 0.19], [0.2, 0.35], [0.6, 1.62], [1.6, 2.2], [2.1, 2.15], [2.4, 2.11], [2.6, 1.87]], "other_bands'_tops_eV": ["2.28", "2.64", "2.61 (unfinished)", "3.20 (unfinished)"], "moved_with_spin": false, "rise_in_the_cell's_pressure_from_start_to_top_GPa": 0.51}}], "run_times": ["a search for paths on the learned potential PET-MAD-S 1.6 (101 atoms): 7,438 s on 16 vCPUs (AMD EPYC).", "r²SCAN relaxations and elastic bands in our DFT code, for a guest in a void, 14 runs (101 atoms): 19 to 250 s each on one H100.", "searches for saddles and their ends with a learned potential, and not DFT, 6 runs (101 atoms): 55 to 163 s each on one shared H100.", "searches for lower electronic states, and single points in r²SCAN, PBEsol and RPBE, in our DFT code, 7 runs (100 to 101 atoms): 36 to 102 s each on one H100.", "a search for paths on the learned potential PET-MAD-S 1.6 (101 atoms): 3,411 s on 4 vCPUs (AMD EPYC).", "r²SCAN relaxation of an element's crystal in our DFT code (2 atoms): 33 s on 8 vCPUs (AMD EPYC).", "PBEsol relaxation of an element's crystal in our DFT code (2 atoms): 26 s on 8 vCPUs (AMD EPYC).", "RPBE relaxation of an element's crystal in our DFT code (2 atoms): 28 s on 8 vCPUs (AMD EPYC).", "searches for lower electronic states, and single points in r²SCAN, PBEsol and RPBE, in our DFT code, 2 runs (100 atoms): 35 to 36 s each on one H200."]}